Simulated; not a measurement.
{"formula": "C10H12BrNO3", "space_group": "P2_1", "property": "refractive index and optical absorption", "method": {"name": "r²SCAN+rVV10 by independent particles, moved to HSE06's gap, without excitons, local fields, phonons or spin–orbit coupling", "program": "dft", "known_error": "In our tests on three crystals of molecules or rare-gas atoms the refractive index was 6 to 9% too high, partly because their relaxed cells are denser than the measured ones."}, "notes": ["Local fields, which are strong in a molecule or a molecular ion, would lower the index most along its bonds, and can halve the birefringence, though they hardly changed a carbonate's.", "The onsets rest on HSE06's gap, which is too narrow in such crystals, and leave out excitons, which lower a real edge and so take back much of that error, or reverse it. In our two tests, that gap lay 0.3 and 0.4 eV above the measured edge of absorption.", "Coordinates of k are in the reciprocal axes of the conventional cell.", "The remaining notes are on the crystal's structure and ground state.", "In a crystal of molecules, the gap in r²SCAN+rVV10 was typically 35 to 45% narrower than by G₀W₀ in our tests."], "structure": {"cell": {"a": 7.563, "b": 7.032, "c": 9.741, "beta": 97.09}, "sites": [["C", "2a", 0.039, 0, 0.4575], ["C", "2a", 0.0512, 0.0414, 0.5978], ["C", "2a", 0.2137, 0.7601, 0.046], ["C", "2a", 0.2193, 0.0367, 0.6723], ["C", "2a", 0.2752, 0.4053, 0.1058], ["C", "2a", 0.336, 0.9434, 0.4661], ["C", "2a", 0.3472, 0.6081, 0.0976], ["C", "2a", 0.3659, 0.9883, 0.6056], ["C", "2a", 0.4138, 0.3201, 0.2153], ["C", "2a", 0.4498, 0.4836, 0.3178], ["H", "2a", 0.0645, 0.5819, 0.354], ["H", "2a", 0.1238, 0.8456, 0.2183], ["H", "2a", 0.1442, 0.4096, 0.1436], ["H", "2a", 0.1426, 0.3073, 0.9358], ["H", "2a", 0.1511, 0.7199, 0.9427], ["H", "2a", 0.2372, 0.0746, 0.7812], ["H", "2a", 0.2822, 0.8965, 0.0376], ["H", "2a", 0.3693, 0.1911, 0.2624], ["H", "2a", 0.3539, 0.48, 0.3936], ["H", "2a", 0.444, 0.9, 0.4093], ["H", "2a", 0.454, 0.606, 0.0306], ["H", "2a", 0.4666, 0.7877, 0.8332], ["O", "2a", 0.0762, 0.7795, 0.1322], ["O", "2a", 0.2664, 0.306, 0.9799], ["O", "2a", 0.4198, 0.6549, 0.2364], ["N", "2a", 0.1741, 0.9495, 0.3921], ["Br", "2a", 0.1861, 0.5202, 0.6537]], "relaxed_in": "r²SCAN+rVV10", "starting_structure": "a measured one from the Crystallography Open Database"}, "values": {"refractive_index_at_long_wavelengths": 1.7, "electronic_permittivity": 2.9, "refractive_index_at_589_nm": 1.74, "refractive_index_at_589_nm_by_polarisation": {"along b": 1.58, "at 29° from c": 1.74, "at 36° from a": 1.87}, "birefringence_at_long_wavelengths": 0.26, "birefringence_at_589_nm": 0.291, "abbe_number": 31, "onset_of_direct_absorption_at_1_per_μm_eV": 4.39, "onset_above_band_gap_eV": 0.0, "onset_of_direct_absorption_at_10_per_μm_eV": 4.65, "direct_absorption_at_589_nm_per_μm": 0, "efficiency_of_an_ideal_solar_cell_0.5_μm_thick_by_direct_absorption_percent": 0.0}, "ground_state": {"method": "r²SCAN+rVV10", "program": "dft", "energy_above_hull_meV_per_atom": 269, "magnetic_order": "none"}, "notes_on_the_results": {"notes": ["Every transition is moved up by 0.95 eV, which makes the least direct gap 4.39 eV, as in HSE06. That is also its band gap.", "The transition across r²SCAN+rVV10's least direct gap, at the zone-boundary point k = (0, 0, 0.5), is weak: its Kane energy 2|p|²/m is 0.70 eV, as a mean over polarisations. The first transition at that point whose mean Kane energy is 1 eV or more lies 1.15 eV higher.", "Some polarisation reaches 1 per μm at 4.39 eV, and at 4.68 eV all of them do, a spread of 0.28 eV. The first polarisation lies perpendicular to the bc plane and the last along b, 90° apart.", "Up to 11 eV, the mean ε₂, smoothed by 0.1 eV, has peaks of 0.83 at 4.7 eV, 2.4 at 5.4 eV, 2.1 at 5.9 eV and 2.5 at 7.1 eV.", "The remaining notes are on the crystal's structure and ground state.", "Its volume ends 6% smaller than in the measured structure from which it began. The calculation leaves out thermal and zero-point expansion."]}, "run_times": {"this_property": ["HSE06 single point with band energies (54 atoms, 12 k-points, bands at 7 k-points): 38 s on 16 vCPUs (AMD EPYC).", "r²SCAN+rVV10 single point with independent-particle optics (54 atoms, 36 k-points, 18-point k-mesh for the optics, 209 bands, k·p interpolation between the k-points): 36 s on 16 vCPUs (AMD EPYC).", "r²SCAN+rVV10 single point with independent-particle optics (54 atoms, 36 k-points, 1 k-point for the optics, 75 empty bands): 35 s on 16 vCPUs (AMD EPYC).", "Together these used 29 vCPU-minutes."]}}